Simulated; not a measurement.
{"formula": "Ba2HfNbN4", "space_group": "P4mm", "property": "optical response and colour of a metal", "method": {"name": "r²SCAN", "program": "dft", "known_error": "In our tests on 21 metals, its reflectance near 633 nm missed the measured one by 4 percentage points in the median, but by 19 to 28 in copper, TiN and AuAl₂, and in an earlier test by 38 in VN."}, "notes": ["The spectrum is that of independent particles, without local fields or spin–orbit coupling. The free electrons' damping isn't calculated, but taken as 0.1 eV. The transitions between bands are smeared by 0.1 eV, and their lifetimes, which would smooth peaks and dips, are left out.", "A reflectance is a flat surface's at normal incidence, and the colour is that of its mirror reflection in daylight. They and ε are means over polarisations. The film is free-standing and has that mean ε, and the sunlight is AM1.5G. The sphere is far smaller than the wavelength, and a value for a range is a mean over photon energy. The dip is the lowest clear local minimum from 390 to 750 nm, and its place is only rough.", "The lowest plasmon is taken as the first energy at which ε₁ rises through zero with an ε₂ under 2, or under 5 if that zero is sharp. The strongest peak of energy loss can lie far higher. Over 8 eV ε₁ often grazes zero, so the plasmon can be many eV wide, and another zero could have counted. Its energy hasn't been tested against measurement."], "values": {"unscreened_plasma_energy_of_free_electrons_eV": 2.71, "least_unscreened_plasma_energy_over_polarisations_eV": 2.28, "polarisation_of_plasmon_and_onset": "across c", "lowest_plasmon_eV": 12.11, "interband_onset_eV": null, "reflectance_percent": {"450 nm": 20, "550 nm": 14, "633 nm": 12, "650 nm": 11}, "permittivity_at_633_nm": {"ε1": 3.8, "ε2": 1.5}, "dip_in_reflectance": {"wavelength_nm": 650, "reflectance_percent": 11}, "interband_ε2": {"0.5 eV": 3.4, "0.75 eV": 2.0, "1 eV": 4.2, "1.25 eV": 3.5, "1.5 eV": 3.3, "2 eV": 1.4, "3 eV": 1.6, "5 eV": 5.6}, "colour_CIELAB": {"L*": 45, "a*": -2, "b*": -12, "C*": 12}, "sunlight_absorbed_by_an_opaque_piece_percent": 73, "daylight_through_a_10_nm_film_percent": 85, "width_of_hyperbolic_range_eV": 0.0, "absorption_of_a_small_sphere_in_water_um2_per_um3": {"400 to 700 nm": 4.8, "700 to 1350 nm": 14}, "mean_interband_ε2_from_800_to_2500_nm": 3.2}, "structure": {"cell": {"a": 4.114, "c": 8.26}, "sites": [["Ba", "1a", 0, 0, 0], ["Ba", "1b", 0.5, 0.5, 0.3071], ["Hf", "1a", 0, 0, 0.5763], ["Nb", "1b", 0.5, 0.5, 0.7397], ["N", "1a", 0, 0, 0.3367], ["N", "1b", 0.5, 0.5, 0.9638], ["N", "2c", 0.5, 0, 0.6642]], "relaxed_in": "r²SCAN", "starting_structure": "a calculated one from the Open Quantum Materials Database"}, "ground_state": {"method": "r²SCAN", "program": "dft", "energy_above_hull_meV_per_atom": 72, "magnetic_order": "none"}, "notes_on_the_results": {"notes": ["The free electrons' plasma energy is 2.71 eV (2.9 across c and 2.3 along c). The plasmon is given for light polarised across c, where the crystal conducts best. That polarisation's ε₁ first rises through zero at 1.43 eV, but with an ε₂ of 4.1 that is too damped to count as a plasmon. With such a loss a zero counts only if its width is under a fifth of its energy, and this one's width is 1.35 eV. The lowest zero that is sharp, or has little loss, is the plasmon at 12.11 eV. By axis, the lowest plasmons are: none under 8 eV (a zero at 1.43 eV is too damped) across c and 0.83 eV along c.", "Up to 8 eV, the mean ε₂ of the transitions between bands has local peaks of 4.6 at 1.1 eV and 8.2 at 5.6 eV. For light polarised across c, the ε₂ of the transitions between bands is already over 1 at 0.3 eV, the lowest energy that is looked at, so no onset is given. But it falls under 1 higher up. Counting only energies below 5 eV, it stays there longest from 2.03 eV, and that stretch ends at 2.54 eV. A clear window, in which it stays under 1 just above the plasmon, is looked for only where the plasmon lies under 5 eV.", "At 633 nm, by axis, ε is 2.4 + 1.2i across c and 6.8 + 2.1i along c. Depending on the polarisation, it reflects 7% across c and 21% along c, a contrast of 14 points.", "Between 0.5 and 5 eV, a small sphere of it in water absorbs with its most prominent peak at 1.62 eV, where its cross-section for each volume is 16 μm² per μm³ and ε is 0.29 + 3.3i for the polarisation that absorbs most. By 5 eV that cross-section has risen further, to 24. The sphere's plasmon needs ε₁ near −3.5 and a small ε₂.", "From 6.28 eV to 8 eV, the highest that is looked at, ε₁ is negative for one polarisation and positive for another, and that is the widest of several such stretches. But to count as hyperbolic it has to be larger in size than ε₂ in both, and no such range is 0.05 eV wide. Within that stretch it comes nearest at 6.60 eV, where ε is 4.0 + 5.4i across c and −2.9 + 8.6i along c."]}, "run_times": {"this_property": ["r²SCAN single point with independent-particle optics (8 atoms, 432 k-points, 104 bands, k·p interpolation between the k-points): 50 s on 4 vCPUs (AMD EPYC)."]}}